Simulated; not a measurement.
{"formula": "LaB3O6", "space_group": "C2/c", "property": "spin–orbit splittings at the band edges", "method": {"name": "r²SCAN with spin–orbit coupling", "program": "dft", "known_error": "In our tests on 11 semiconductors with no atom heavier than tellurium, r²SCAN's split-off energies were typically 5% under the measured ones (in Carrier and Wei, arXiv:cond-mat/0403409), while its gaps are usually too narrow, and its spin splittings have had only one test against measurement (Sakano et al., arXiv:1205.3005)."}, "notes": ["The bands, and so the gap, were made self-consistent with spin–orbit coupling, with no atom moved.", "The crystal has an inversion, which with time reversal keeps every level twofold, so no band's spins are split.", "Coordinates of k are in the reciprocal axes of the conventional cell.", "The remaining notes are on the crystal's structure and ground state.", "The gap in r²SCAN is typically 20 to 30% too narrow, by our tests."], "structure": {"cell": {"a": 9.943, "b": 8.177, "c": 6.514, "beta": 127.08}, "sites": [["La", "4e", 0, 0.1993, 0.25], ["B", "4e", 0, 0.7783, 0.25], ["B", "8f", 0.2264, 0.4304, 0.08], ["O", "8f", 0.1028, 0.3124, 0.9893], ["O", "8f", 0.1062, 0.1142, 0.7164], ["O", "8f", 0.2012, 0.4161, 0.496]], "relaxed_in": "r²SCAN", "starting_structure": "a measured one from the Crystallography Open Database"}, "values": {"r²SCAN_gap_without_the_coupling_eV": 5.43, "r²SCAN_gap_with_the_coupling_eV": 5.39, "valence_top_at": "near k = (0, 0.63, 0)", "conduction_bottom_at": "near k = (0, 0, 0.08)", "valence_spin_splitting_meV": 0, "valence_spin_splitting_coefficient_α_eV_Å": 0, "conduction_spin_splitting_meV": 0, "conduction_spin_splitting_coefficient_α_eV_Å": 0}, "ground_state": {"method": "r²SCAN", "program": "dft", "energy_above_hull_meV_per_atom": 7, "magnetic_order": "none"}, "notes_on_the_results": {"notes": ["Without the coupling, neither edge is a threefold level that lies clear of the other bands, so no split-off energy is given."]}, "run_times": {"this_property": ["r²SCAN+SOC single point with band energies (20 atoms, 48 k-points, with a search for the band edges): 2.5 min on 16 vCPUs (AMD EPYC)."]}}